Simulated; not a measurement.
{"formula": "AgMg2WO6", "space_group": "P1", "property": "band gap and magnetic moments under pressure", "method": {"name": "r²SCAN, from cells of slightly less and more volume with the shape and atoms relaxed, at 0 K", "program": "dft", "known_error": "In our tests of r²SCAN on nine mostly stiff crystals without moments, the gap's dE/d ln V was on average 1.0 eV from the measured one and its dE/dP 7 meV per GPa, though a soft crystal's error per GPa can be many times that, and those tests say nothing of a magnet's slopes."}, "notes": ["The slopes leave out spin–orbit coupling, which can change them.", "The remaining notes are on the crystal's structure and ground state.", "r²SCAN can choose the wrong magnetic order, or give one to a crystal that really has none."], "caution": "The crystal's structure or ground state is in some doubt; see the notes after the results.", "values": {"gap_slope_with_pressure_meV_per_GPa": -18.4, "gap_slope_with_log_volume_eV": 2.36, "least_direct_gap_slope_with_log_volume_eV": 2.36, "log_moment_slope_with_log_volume": 0.16, "hydrostatic_bulk_modulus_GPa": 128}, "structure": {"cell": {"a": 5.146, "b": 5.293, "c": 5.548, "alpha": 62.98, "beta": 89.65, "gamma": 61.29}, "sites": [["Ag", "1a", 0, 0, 0], ["Mg", "1a", 0.28, 0.4323, 0.8562], ["Mg", "1a", 0.782, 0.4368, 0.3603], ["W", "1a", 0.4881, 0.0266, 0.4669], ["O", "1a", 0.0888, 0.2411, 0.1747], ["O", "1a", 0.2143, 0.2119, 0.6518], ["O", "1a", 0.4325, 0.4494, 0.1929], ["O", "1a", 0.5269, 0.6122, 0.6206], ["O", "1a", 0.664, 0.9146, 0.1799], ["O", "1a", 0.8561, 0.905, 0.6653]], "relaxed_in": "r²SCAN", "starting_structure": "a calculated one from the Materials Project"}, "ground_state": {"method": "r²SCAN", "program": "dft", "energy_above_hull_meV_per_atom": 96, "band_gap_eV": 0.35, "band_gap_with_spin_orbit_eV": 0.35, "magnetic_order": "ferromagnetic"}, "notes_on_the_results": {"notes": ["With 1% less and more volume (steps of 0.01 in ln V), and the shape and atoms relaxed, in the same magnetic order, the pressure changes by +1.31 and −1.25 GPa, which is a bulk modulus of 128 GPa. Each 1% of volume changes a by 0.22%, b by 0.36% and c by 0.25%, and the angles too.", "The r²SCAN gap changes by −23 meV when squeezed and by +24 meV when stretched, so dE/d ln V is 2.36 eV and dE/dP is −18.4 meV per GPa.", "The gap stays direct, so the least direct gap has nearly the same slope.", "The integral of the spin density's size, which is 0.11 μB per atom, changes by −0.16% when squeezed and by +0.16% when stretched, so d ln m/d ln V is 0.16. The net moment doesn't change.", "The remaining notes are on the crystal's structure and ground state.", "Learned potentials relaxed some other structures of this formula and put them higher, and DFT didn't calculate them, so one may still be lower.", "Without a U, the gap in r²SCAN of a compound with moments on an open d shell can be several times too narrow."]}, "run_times": {"this_property": ["r²SCAN relaxation in a fixed cell, 9 runs (10 atoms, 7×7×7 k-mesh, spin-polarised): from 25 s (1 step) to 66 s (6 steps) on 16 vCPUs (AMD EPYC), summing to 7.4 min.", "r²SCAN single point with band energies, 3 runs (10 atoms, 7×7×7 k-mesh, bands at 127 k-points, spin-polarised): 22 to 28 s each on 16 vCPUs (AMD EPYC), summing to 73 s.", "Together these used 2.3 vCPU-hours."]}}